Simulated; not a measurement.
{"formula": "Cs3Cu2CdCl9", "space_group": "C2/m", "property": "orbital make-up of the electronic states", "method": {"name": "r²SCAN+U+rVV10 (U = 3 eV on Cu), with Löwdin's projections of the states", "program": "our DFT code", "known_error": "In our tests on eleven compounds of Cr to Ni, VASP's U, which acts on other orbitals than our DFT code's, gave the d states 1 to 9 points more of the valence edge, in one made the lowest empty state another band's, and moved the d states' centre up by up to 0.4 eV and the anion's p down by up to 0.6 in the five where those were compared, while another choice of orbitals often changes a share by 10 to 60% of itself."}, "notes": ["Our DFT code projects the states on free atoms' orbitals, made orthogonal by Löwdin's method, and our own script averages over energy, so counts and shares are approximate.", "A shell's centre is the mean energy of the middle 80% of its filled states, over all its element's atoms, and its marks are the means around their 10% and 90% points. Its count includes its share of the bonds, so a formally empty shell has one too.", "In our tests against measurement (in arXiv:1505.05245 and arXiv:2007.11150), r²SCAN put the d states of Zn and Cd 1.6 to 3.2 eV too high.", "Energies are from the valence-band top, and states are counted down to −12 eV, or −17 for Cs 5p, Cd 4d and Cl 3p. A shell may have gaps between its marks, so its centre is a mean and needn't be a level. Weight in a distant band can pull a mark far out, and the centre too.", "The U lowers the filled states of the shell that it acts on and raises the empty ones, so these figures depend on its size.", "The shares of the highest filled and the lowest empty state are means over any states that are degenerate with them. Those within 0.3 eV can differ, since a flatter band nearby can outweigh that state.", "The rest of the states lies in shells that aren't named, such as most elements' outer s, or in no orbital, as between the atoms. Most metals' empty p shells aren't projected on, so their neighbours' counts and shares take in part of that weight.", "The empty d shell of Cs isn't projected on, so the other atoms' shares take in part of that weight.", "These states are calculated without spin–orbit coupling, which would split Cs 5p.", "The remaining notes are on the crystal's structure and ground state.", "In our tests on five chlorides and bromides, the gap in r²SCAN with a U was up to 1.5 eV too narrow.", "r²SCAN+U+rVV10 can choose the wrong magnetic order, or give one to a crystal that really has none.", "With a U, an order of the d orbitals can distort a crystal far more than it really does."], "caution": "The crystal's structure or ground state is in some doubt; see the notes after the results.", "values": {"filled_shells": {"Cs 5p": {"electrons_per_atom": 6.0, "centre_eV": -6.03, "lower_mark_eV": -6.2, "upper_mark_eV": -5.4}, "Cu 3d": {"electrons_per_atom": 9.4, "centre_eV": -3.46, "lower_mark_eV": -4.7, "upper_mark_eV": -1.5}, "Cd 4d": {"electrons_per_atom": 10.0, "centre_eV": -7.21, "lower_mark_eV": -7.4, "upper_mark_eV": -6.6}, "Cl 3p": {"electrons_per_atom": 5.6, "centre_eV": -1.66, "lower_mark_eV": -4.1, "upper_mark_eV": -0.6}}, "shares_within_0.3_eV_of_the_valence_band_top_percent": {"Cl 3p": 78, "Cu 3d": 19, "Cd 4d": 1, "the rest": 2}, "shares_within_0.3_eV_of_the_conduction_band_bottom_percent": {"Cu 3d": 52, "Cl 3p": 41, "Cd 4d": 1, "the rest": 6}, "shares_of_the_highest_filled_state_percent": {"Cl 3p": 75, "Cu 3d": 22, "Cd 4d": 1, "the rest": 2}, "shares_of_the_lowest_empty_state_percent": {"Cu 3d": 55, "Cl 3p": 37, "Cd 4d": 1, "the rest": 8}}, "structure": {"cell": {"a": 12.785, "b": 6.939, "c": 8.839, "beta": 94.63}, "sites": [["Cs", "2a", 0, 0, 0], ["Cs", "4i", 0.3377, 0, 0.6658], ["Cu", "4i", 0.3399, 0, 0.1473], ["Cd", "2c", 0, 0, 0.5], ["Cl", "2b", 0, 0.5, 0], ["Cl", "4e", 0.25, 0.25, 0], ["Cl", "4i", 0.1511, 0, 0.3444], ["Cl", "8j", 0.099, 0.2669, 0.6831]], "relaxed_in": "r²SCAN+U+rVV10 (U = 3 eV on Cu)", "starting_structure": "a calculated one from the Alexandria database"}, "ground_state": {"method": "r²SCAN+U+rVV10", "program": "our DFT code", "energy_above_hull_meV_per_atom": 41, "magnetic_order": "antiferromagnetic"}, "notes_on_the_results": {"notes": ["The highest energy at which Cs 5p holds most of the states is −5.85 eV, and the next band begins 0.35 eV above that.", "The remaining notes are on the crystal's structure and ground state.", "The crystal's relaxation began in space group P-3m1 with 15 atoms in the primitive cell, and didn't keep that symmetry.", "The electrons with a U may settle in several states, and this is the lowest that a search found in this cell."]}, "run_times": {"this_property": ["Our DFT code, r²SCAN+U+rVV10 single point with density of states (15 atoms, 100 k-points, 567-point k-mesh for the density of states, spin-polarised): 6.6 min on 16 vCPUs (Intel Xeon)."]}}